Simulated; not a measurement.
{"material": "GdB₆ on O-terminated diamond(111)", "family": "contacts to diamond", "design": {"semiconductor": "diamond", "face": "(111)", "contact": "GdB6", "termination": "O"}, "name": "GdB₆ on O-terminated diamond(111)", "semiconductor": "diamond", "semiconductor_face": "(111)", "contact": "GdB6", "contact_structure": "relaxed from COD 1009053", "contact_space_group": "Pm-3m", "spin": "none, so any magnetic order is left out", "terminating_element": "O", "segregated_element": null, "method": "Periodic cells of alternating semiconductor and contact, each with two interfaces and its own orientation of the contact, which takes the strain. The learned potential PET-MAD chose each cell's endings and arrangement. Our DFT code then relaxed all but the semiconductor's middle in r²SCAN (PAW, 480 eV). A barrier joins r²SCAN's Fermi level to the bulk's HSE06 band edges through the electrostatic potential in that middle, with spin–orbit coupling in the valence edge. It and the interface energy are means of the cell's two interfaces. The interface energy is against the bulk semiconductor and the strained contact, whose strain energy is the learned potential's, at the chemical potentials given, which are in the middle of any range that is left free, and against the pure element for any added atoms. That with no reservoir has each cell at the potentials that favour it least, of those that the two crystals allow. A relaxation has settled once its forces are under 0.12 eV/Å and the next step promises under 0.03 eV, or once they are under 0.35 eV/Å and two steps have gained under 0.03 eV.", "check_against_measurements": {"summary": "This method failed its comparison with measurements on such contacts. Against published hole barriers of 38 contacts on bare or terminated diamond, it was 0.62 eV off (root mean square), and 0.31 eV too high on average. The difference between two contacts or terminations was 0.66 eV off, which ties with the 0.67 eV of predicting none. Compounds and interface energies are unchecked. That comparison came before terminated faces were made to keep their order, and a rerun of most of those cases was no better. The calculated gap is 5.30 eV, against a measured 5.47 (as quoted by Baumann and Nemanich, Journal of Applied Physics 83, 2072, 1998). So these values are this method's, and aren't known to be a real contact's.", "properties": {}}, "known_limit": "Where our DFT code holds a lanthanide's 4f shell in the core, it uses pslibrary's PAW files with an added f projector. That projector was set by agreement with VASP, so a repeat in VASP isn't wholly independent.", "notes": ["with one cell, the barrier is that of the arrangement found, and another search could give a different one", "the interface energy includes the added atoms' binding, against their own gas or crystal, so it can be negative", "the 4f electrons of Gd are held in the core, as for a trivalent atom", "every interface is clean and at 0 K; the search lets the outer 3 to 4 Å of each crystal mix, which for a reactive metal can take up most or all of the contact, as that may be only 11 Å thick", "the search is short and can miss the lowest arrangement, and the barriers have no image lowering or band bending", "the k-mesh is shifted to leave out the zone's centre, so states at a band's very edge aren't sampled; a negative barrier means that the Fermi level lies in the band, and its size is rough", "VASP supplied the band edges' small steps from the k-mesh to the true extrema, and the spin–orbit shift", "the learned potential was given Y in place of Gd", "each face has one terminating atom for each of its outer atoms, and the search favoured arrangements that keep that layer on it under the contact"], "electron_barrier_eV": 2.7, "hole_barrier_eV": 2.6, "hse06_band_gap_eV": 5.3, "interface_energy_J_per_m2": -7.4, "interface_energy_with_no_reservoir_J_per_m2": -6.89, "values_are": "means over the cells", "cells_without_a_result": 0, "barrier_standard_error_eV": 0.52, "barrier_standard_error_is": "from the 0.52 eV by which such a contact's cells usually scatter", "chemical_potentials_against_the_elements_eV": {"C": 0.0, "Gd": -1.75, "B": -0.29}, "cells": [{"contact_face": "(100)", "contact_strains_percent": [6.5, 2.5], "area_angstrom2": 54.9, "formula": "C200B60Gd12O20", "electron_barrier_eV": 2.7, "hole_barrier_eV": 2.6, "interface_energy_J_per_m2": -7.4, "k_mesh": [6, 2, 1], "largest_force_eV_per_angstrom": 0.186, "relaxation_settled": true, "thickest_mixed_layer_angstrom": 0.0, "contact_atoms": 72, "contact_atoms_over_3.6_angstrom_from_the_semiconductors": 60, "structure_from_the_learned_potential": {"lattice_angstrom": [[0.0, 4.361, 0.0], [-12.589, 0.0, 0.0], [2.947, -1.35, 36.914]], "species": ["B", "B", "B", "B", "B", "B", "B", "B", "B", "B", "B", "B", "B", "B", "B", "Gd", "Gd", "Gd", "B", "B", "B", "O", "O", "O", "O", "O", "O", "O", "O", "O", "O", "C", "C", "C", "C", "C", "C", "C", "C", "C", "C", "C", "C", "C", "C", "C", "C", "C", "C", "C", "C", "C", "C", "C", "C", "C", "C", "C", "C", "C", "C", "C", "C", "C", "C", "C", "C", "C", "C", "C", "C", "C", "C", "C", "C", "C", "C", "C", "C", "C", "C", "C", "C", "C", "C", "C", "C", "C", "C", "C", "C", "C", "C", "C", "C", "C", "C", "C", "C", "C", "C", "C", "C", "C", "C", "C", "C", "C", "C", "C", "C", "C", "C", "C", "C", "C", "C", "C", "C", "C", "C", "C", "C", "C", "C", "C", "C", "C", "C", "C", "C", "C", "C", "C", "C", "C", "C", "C", "C", "C", "C", "C", "C", "C", "C", "C", "C", "C", "C", "C", "C", "C", "C", "C", "C", "C", "C", "C", "C", "C", "C", "C", "C", "C", "C", "C", "C", "C", "C", "C", "C", "C", "C", "C", "C", "C", "C", "C", "C", "C", "C", "C", "C", "C", "C", "C", "C", "C", "C", "C", "C", "C", "C", "C", "C", "C", "C", "C", "C", "C", "C", "C", "C", "C", "C", "C", "C", "C", "C", "C", "C", "C", "C", "C", "C", "C", "C", "C", "C", "C", "C", "C", "C", "C", "C", "C", "C", "C", "C", "C", "C", "O", "O", "O", "O", "O", "O", "O", "O", "O", "O", "B", "B", "B", "Gd", "Gd", "Gd", "B", "B", "B", "B", "B", "B", "B", "B", "B", "B", "B", "B", "B", "B", "B", "B", "B", "B", "Gd", "Gd", "Gd", "B", "B", "B", "B", "B", "B", "B", "B", "B", "B", "B", "B", "B", "B", "B", "B", "B", "B", "Gd", "Gd", "Gd", "B", "B", "B"], "cartesian_positions_angstrom": [[-5.432, 0.968, -15.471], [-12.185, 0.966, -15.484], [-2.515, 2.398, -15.468], [-6.688, 4.008, -15.442], [-10.932, 4.006, -15.452], [-1.272, 1.05, -15.445], [-3.757, 1.052, -15.443], [-6.699, 2.247, -15.401], [-10.918, 2.245, -15.41], [-2.516, 4.156, -15.408], [-9.668, 0.956, -15.352], [-7.948, 0.956, -15.349], [-6.582, 0.886, -14.19], [-2.513, 1.185, -14.199], [-11.036, 0.885, -14.201], [-4.665, 3.106, -13.641], [-0.367, 3.102, -13.647], [-8.813, 3.358, -13.486], [-6.397, 0.795, -12.469], [-11.222, 0.791, -12.478], [-2.517, 1.351, -12.47], [-12.464, 0.059, -11.97], [-5.148, 0.063, -11.964], [-6.268, 2.133, -11.954], [-11.354, 2.126, -11.961], [-1.341, 2.11, -11.948], [-3.685, 2.124, -11.944], [-7.506, 0.049, -11.919], [-2.518, 0.026, -11.93], [-10.124, 0.04, -11.918], [-8.809, 2.171, -11.905], [-8.81, 2.177, -10.537], [-12.564, 0.006, -10.534], [-5.052, 4.372, -10.53], [-1.266, 2.18, -10.523], [-6.286, 2.187, -10.521], [-11.327, 2.181, -10.528], [-3.763, 2.178, -10.521], [-2.517, 4.365, -10.513], [-7.551, 0.008, -10.501], [-10.069, 0.001, -10.499], [0.006, 2.906, -10.043], [-5.029, 2.912, -10.038], [-7.551, 2.91, -10.014], [-10.07, 2.905, -10.015], [-1.247, 0.727, -10.017], [-2.514, 2.911, -10.004], [-3.782, 0.728, -10.009], [-8.812, 0.728, -10.0], [-11.322, 0.734, -9.98], [-6.296, 0.738, -9.984], [-0.004, 2.91, -8.481], [-7.543, 2.906, -8.468], [-5.035, 2.912, -8.477], [-1.254, 0.733, -8.473], [-2.517, 2.909, -8.464], [-10.078, 2.911, -8.475], [-11.323, 0.734, -8.455], [-8.813, 0.723, -8.464], [-6.292, 0.729, -8.461], [-3.776, 0.722, -8.468], [-1.258, 3.64, -7.959], [-2.517, 1.454, -7.956], [-11.333, 3.636, -7.958], [-6.29, 3.639, -7.953], [-12.586, 1.458, -7.954], [-5.031, 1.456, -7.958], [-3.778, 3.631, -7.954], [-8.812, 3.628, -7.956], [-10.063, 1.463, -7.948], [-7.554, 1.451, -7.95], [-2.522, 1.464, -6.416], [-11.332, 3.639, -6.418], [-1.259, 3.634, -6.417], [-6.292, 3.633, -6.417], [-12.583, 1.464, -6.413], [-3.771, 3.64, -6.413], [-10.07, 1.447, -6.412], [-8.81, 3.63, -6.414], [-5.04, 1.458, -6.416], [-7.55, 1.454, -6.412], [-1.257, 2.18, -5.904], [-3.783, 2.186, -5.908], [-5.035, 4.361, -5.91], [-12.591, 0.006, -5.912], [-2.513, 4.371, -5.912], [-11.321, 2.187, -5.905], [-7.552, -0.001, -5.907], [-6.296, 2.185, -5.9], [-10.069, -0.005, -5.904], [-8.812, 2.176, -5.906], [-1.26, 2.176, -4.364], [-3.772, 2.181, -4.368], [-5.03, -0.006, -4.368], [0.003, -0.0, -4.373], [-6.294, 2.178, -4.365], [-2.518, 4.363, -4.372], [-11.329, 2.183, -4.364], [-10.075, -0.001, -4.368], [-7.553, 0.003, -4.367], [-8.806, 2.178, -4.367], [-3.776, 0.728, -3.854], [-5.034, 2.9, -3.854], [-1.255, 0.721, -3.854], [-2.515, 2.91, -3.855], [-11.331, 0.728, -3.852], [-0.003, 2.909, -3.854], [-8.816, 0.723, -3.853], [-10.065, 2.907, -3.854], [-6.288, 0.724, -3.854], [-7.55, 2.909, -3.852], [-3.777, 0.727, -2.313], [-5.036, 2.907, -2.313], [-1.259, 0.727, -2.313], [-2.518, 2.907, -2.313], [-11.33, 0.727, -2.313], [0.0, 2.907, -2.313], [-8.812, 0.727, -2.313], [-10.071, 2.907, -2.313], [-6.294, 0.727, -2.313], [-7.553, 2.907, -2.313], [-2.518, 1.454, -1.799], [-3.777, 3.634, -1.799], [0.0, 1.454, -1.799], [-1.259, 3.634, -1.799], [-10.071, 1.454, -1.799], [-11.33, 3.634, -1.799], [-7.553, 1.454, -1.799], [-8.812, 3.634, -1.799], [-5.036, 1.454, -1.799], [-6.294, 3.634, -1.799], [-2.518, 1.454, -0.257], [-3.777, 3.634, -0.257], [0.0, 1.454, -0.257], [-1.259, 3.634, -0.257], [-10.071, 1.454, -0.257], [-11.33, 3.634, -0.257], [-7.553, 1.454, -0.257], [-8.812, 3.634, -0.257], [-5.036, 1.454, -0.257], [-6.294, 3.634, -0.257], [-1.259, 2.18, 0.257], [-2.518, 4.361, 0.257], [-11.33, 2.18, 0.257], [0.0, 4.361, 0.257], [-8.812, 2.18, 0.257], [-10.071, 4.361, 0.257], [-6.294, 2.18, 0.257], [-7.553, 4.361, 0.257], [-3.777, 2.18, 0.257], [-5.036, 4.361, 0.257], [-1.259, 2.18, 1.799], [-2.518, 4.361, 1.799], [-11.33, 2.18, 1.799], [0.0, 4.361, 1.799], [-8.812, 2.18, 1.799], [-10.071, 4.361, 1.799], [-6.294, 2.18, 1.799], [-7.553, 4.361, 1.799], [-3.777, 2.18, 1.799], [-5.036, 4.361, 1.799], [0.0, 2.907, 2.313], [-1.259, 0.727, 2.313], [-10.071, 2.907, 2.313], [-11.33, 0.727, 2.313], [-7.553, 2.907, 2.313], [-8.812, 0.727, 2.313], [-5.036, 2.907, 2.313], [-6.294, 0.727, 2.313], [-2.518, 2.907, 2.313], [-3.777, 0.727, 2.313], [-0.001, 2.912, 3.853], [-1.258, 0.729, 3.854], [-10.067, 2.907, 3.852], [-11.328, 0.73, 3.854], [-7.551, 2.91, 3.851], [-8.809, 0.725, 3.854], [-5.033, 2.909, 3.854], [-6.293, 0.725, 3.853], [-2.519, 2.909, 3.855], [-3.776, 0.724, 3.855], [-11.327, 3.635, 4.359], [-6.292, 3.632, 4.361], [-1.261, 3.635, 4.366], [-0.001, 1.458, 4.363], [-2.517, 1.454, 4.365], [-3.777, 3.634, 4.37], [-5.036, 1.454, 4.363], [-7.549, 1.458, 4.36], [-8.81, 3.633, 4.362], [-10.067, 1.454, 4.364], [-11.327, 3.633, 5.896], [-6.291, 3.631, 5.898], [-1.258, 3.63, 5.905], [-8.808, 3.632, 5.897], [-3.777, 3.636, 5.911], [0.001, 1.459, 5.903], [-5.033, 1.457, 5.906], [-7.549, 1.459, 5.902], [-2.519, 1.449, 5.906], [-10.064, 1.451, 5.903], [-7.549, 4.362, 6.402], [0.002, 4.361, 6.4], [-5.04, 4.364, 6.417], [-3.774, 2.181, 6.418], [-2.512, -0.002, 6.419], [-11.326, 2.181, 6.413], [-10.067, 4.358, 6.409], [-8.808, 2.183, 6.418], [-1.264, 2.176, 6.422], [-6.288, 2.181, 6.425], [-7.554, 4.352, 7.928], [-12.581, 4.363, 7.924], [-3.778, 2.179, 7.957], [-5.032, 0.001, 7.96], [-10.067, 4.357, 7.947], [-2.515, -0.001, 7.962], [-11.329, 2.183, 7.959], [-8.807, 2.183, 7.962], [-6.29, 2.172, 7.988], [-1.254, 2.183, 7.985], [-11.323, 0.724, 8.443], [-8.809, 0.723, 8.445], [-3.774, 0.729, 8.471], [-5.026, 2.912, 8.471], [0.001, 2.914, 8.468], [-2.527, 2.91, 8.47], [-7.543, 2.904, 8.469], [-6.307, 0.713, 8.48], [-1.242, 0.721, 8.475], [-10.069, 2.911, 8.489], [-10.07, 2.915, 9.858], [-8.76, 0.676, 9.864], [-11.374, 0.68, 9.862], [-3.778, 0.703, 9.886], [-4.945, 2.966, 9.897], [-2.606, 2.971, 9.897], [-0.026, 2.961, 9.903], [-7.519, 2.957, 9.903], [-6.4, 0.662, 9.916], [-1.139, 0.665, 9.911], [-3.777, 3.739, 10.42], [-7.65, 4.296, 10.418], [-12.481, 4.299, 10.418], [-10.065, 1.729, 11.442], [-1.616, 1.991, 11.594], [-5.93, 1.988, 11.6], [-7.834, 4.194, 12.134], [-12.294, 4.192, 12.132], [-3.77, 3.902, 12.152], [-9.205, 4.106, 13.284], [-10.928, 4.103, 13.287], [-3.769, 0.926, 13.363], [-7.96, 2.831, 13.347], [-12.175, 2.827, 13.346], [-5.016, 4.014, 13.4], [-7.946, 1.066, 13.387], [-12.187, 1.064, 13.386], [-2.524, 4.014, 13.399], [-6.692, 4.091, 13.421], [-0.848, 4.091, 13.416], [-3.771, 2.683, 13.425], [-3.767, 3.998, 14.608], [-12.135, 4.088, 14.575], [-7.997, 4.094, 14.574], [-1.713, 1.464, 15.459], [-10.077, 1.473, 15.436], [-5.84, 1.469, 15.458], [-3.765, 4.009, 16.227], [-12.137, 4.022, 16.202], [-7.988, 4.028, 16.2], [-3.775, 0.958, 17.444], [-12.159, 0.967, 17.424], [-7.959, 0.968, 17.43], [-5.029, 3.998, 17.426], [-0.823, 4.002, 17.418], [-9.217, 4.006, 17.437], [-3.775, 2.706, 17.44], [-12.157, 2.717, 17.423], [-7.964, 2.718, 17.413], [-2.512, 3.992, 17.443], [-10.899, 4.006, 17.436], [-6.71, 4.005, 17.408], [-3.79, 3.999, 18.654], [-12.16, 4.019, 18.639], [-7.937, 4.006, 18.641], [-1.717, 1.447, 19.42], [-10.031, 1.452, 19.417], [-5.871, 1.405, 19.521], [-3.787, 3.967, 20.28], [-12.16, 4.07, 20.26], [-7.934, 3.964, 20.269]]}, "structure_relaxed_in_r2scan": {"lattice_angstrom": [[0.0, 4.361, 0.0], [-12.589, 0.0, 0.0], [2.946, -1.343, 37.031]], "species": ["B", "B", "B", "B", "B", "B", "B", "B", "B", "B", "B", "B", "B", "B", "B", "Gd", "Gd", "Gd", "B", "B", "B", "O", "O", "O", "O", "O", "O", "O", "O", "O", "O", "C", "C", "C", "C", "C", "C", "C", "C", "C", "C", "C", "C", "C", "C", "C", "C", "C", "C", "C", "C", "C", "C", "C", "C", "C", "C", "C", "C", "C", "C", "C", "C", "C", "C", "C", "C", "C", "C", "C", "C", "C", "C", "C", "C", "C", "C", "C", "C", "C", "C", "C", "C", "C", "C", "C", "C", "C", "C", "C", "C", "C", "C", "C", "C", "C", "C", "C", "C", "C", "C", "C", "C", "C", "C", "C", "C", "C", "C", "C", "C", "C", "C", "C", "C", "C", "C", "C", "C", "C", "C", "C", "C", "C", "C", "C", "C", "C", "C", "C", "C", "C", "C", "C", "C", "C", "C", "C", "C", "C", "C", "C", "C", "C", "C", "C", "C", "C", "C", "C", "C", "C", "C", "C", "C", "C", "C", "C", "C", "C", "C", "C", "C", "C", "C", "C", "C", "C", "C", "C", "C", "C", "C", "C", "C", "C", "C", "C", "C", "C", "C", "C", "C", "C", "C", "C", "C", "C", "C", "C", "C", "C", "C", "C", "C", "C", "C", "C", "C", "C", "C", "C", "C", "C", "C", "C", "C", "C", "C", "C", "C", "C", "C", "C", "C", "C", "C", "C", "C", "C", "C", "C", "C", "C", "C", "C", "C", "C", "C", "C", "C", "O", "O", "O", "O", "O", "O", "O", "O", "O", "O", "B", "B", "B", "Gd", "Gd", "Gd", "B", "B", "B", "B", "B", "B", "B", "B", "B", "B", "B", "B", "B", "B", "B", "B", "B", "B", "Gd", "Gd", "Gd", "B", "B", "B", "B", "B", "B", "B", "B", "B", "B", "B", "B", "B", "B", "B", "B", "B", "B", "Gd", "Gd", "Gd", "B", "B", "B"], "cartesian_positions_angstrom": [[-5.438, 0.979, -15.508], [-12.182, 0.975, -15.516], [-2.517, 2.372, -15.514], [-6.697, 4.018, -15.473], [-10.927, 4.017, -15.478], [-1.266, 1.037, -15.489], [-3.768, 1.04, -15.482], [-6.704, 2.264, -15.431], [-10.917, 2.259, -15.435], [-2.516, 4.129, -15.457], [-9.66, 0.98, -15.38], [-7.96, 0.981, -15.377], [-6.593, 0.894, -14.206], [-2.514, 1.168, -14.222], [-11.028, 0.895, -14.211], [-4.642, 3.141, -13.728], [-0.388, 3.132, -13.734], [-8.806, 3.366, -13.549], [-6.401, 0.796, -12.491], [-11.225, 0.797, -12.495], [-2.514, 1.349, -12.49], [-12.463, 0.06, -11.969], [-5.162, 0.063, -11.965], [-6.271, 2.131, -11.96], [-11.353, 2.132, -11.964], [-1.341, 2.108, -11.957], [-3.688, 2.106, -11.957], [-7.505, 0.05, -11.92], [-2.515, 0.019, -11.948], [-10.119, 0.052, -11.926], [-8.811, 2.174, -11.892], [-8.81, 2.177, -10.549], [-12.565, 0.008, -10.55], [-5.056, 4.37, -10.548], [-1.271, 2.17, -10.546], [-6.291, 2.179, -10.538], [-11.332, 2.179, -10.542], [-3.767, 2.168, -10.545], [-2.517, 4.356, -10.541], [-7.552, 0.004, -10.509], [-10.07, 0.003, -10.516], [-0.003, 2.908, -10.057], [-5.032, 2.91, -10.054], [-7.55, 2.907, -10.019], [-10.071, 2.907, -10.023], [-1.253, 0.721, -10.032], [-2.519, 2.907, -10.029], [-3.78, 0.719, -10.029], [-8.813, 0.724, -10.007], [-11.325, 0.73, -9.997], [-6.295, 0.73, -9.993], [-0.004, 2.908, -8.492], [-7.55, 2.906, -8.476], [-5.032, 2.912, -8.49], [-1.253, 0.728, -8.488], [-2.518, 2.909, -8.487], [-10.072, 2.905, -8.48], [-11.328, 0.728, -8.47], [-8.815, 0.723, -8.47], [-6.292, 0.728, -8.466], [-3.784, 0.726, -8.486], [-1.26, 3.637, -7.971], [-2.519, 1.452, -7.976], [-11.33, 3.632, -7.966], [-6.294, 3.633, -7.963], [-12.587, 1.455, -7.966], [-5.034, 1.46, -7.966], [-3.775, 3.635, -7.968], [-8.812, 3.63, -7.961], [-10.072, 1.455, -7.958], [-7.554, 1.452, -7.959], [-2.516, 1.456, -6.431], [-11.329, 3.633, -6.424], [-1.258, 3.637, -6.428], [-6.294, 3.631, -6.423], [-12.589, 1.457, -6.424], [-3.778, 3.636, -6.423], [-10.071, 1.45, -6.421], [-8.813, 3.631, -6.421], [-5.036, 1.457, -6.425], [-7.555, 1.452, -6.42], [-1.258, 2.184, -5.91], [-3.776, 2.18, -5.911], [-5.039, 4.363, -5.91], [-12.586, 0.001, -5.911], [-2.517, 4.364, -5.912], [-11.328, 2.18, -5.908], [-7.554, -0.003, -5.908], [-6.296, 2.179, -5.907], [-10.07, -0.001, -5.905], [-8.814, 2.179, -5.908], [-1.26, 2.183, -4.366], [-3.777, 2.181, -4.368], [-5.034, 0.001, -4.369], [0.0, 0.002, -4.369], [-6.296, 2.178, -4.366], [-2.517, 4.364, -4.368], [-11.328, 2.179, -4.367], [-10.072, -0.0, -4.365], [-7.554, -0.001, -4.367], [-8.814, 2.177, -4.369], [-3.777, 0.727, -3.854], [-5.037, 2.908, -3.855], [-1.257, 0.728, -3.855], [-2.519, 2.911, -3.855], [-11.33, 0.726, -3.853], [0.002, 2.908, -3.855], [-8.812, 0.725, -3.853], [-10.07, 2.907, -3.853], [-6.295, 0.724, -3.854], [-7.556, 2.906, -3.854], [-3.777, 0.727, -2.313], [-5.036, 2.907, -2.313], [-1.259, 0.727, -2.313], [-2.518, 2.907, -2.313], [-11.33, 0.727, -2.313], [0.0, 2.907, -2.313], [-8.812, 0.727, -2.313], [-10.071, 2.907, -2.313], [-6.294, 0.727, -2.313], [-7.553, 2.907, -2.313], [-2.518, 1.454, -1.799], [-3.777, 3.634, -1.799], [0.0, 1.454, -1.799], [-1.259, 3.634, -1.799], [-10.071, 1.454, -1.799], [-11.33, 3.634, -1.799], [-7.553, 1.454, -1.799], [-8.812, 3.634, -1.799], [-5.036, 1.454, -1.799], [-6.294, 3.634, -1.799], [-2.518, 1.454, -0.257], [-3.777, 3.634, -0.257], [0.0, 1.454, -0.257], [-1.259, 3.634, -0.257], [-10.071, 1.454, -0.257], [-11.33, 3.634, -0.257], [-7.553, 1.454, -0.257], [-8.812, 3.634, -0.257], [-5.036, 1.454, -0.257], [-6.294, 3.634, -0.257], [-1.259, 2.18, 0.257], [-2.518, 4.361, 0.257], [-11.33, 2.18, 0.257], [0.0, 4.361, 0.257], [-8.812, 2.18, 0.257], [-10.071, 4.361, 0.257], [-6.294, 2.18, 0.257], [-7.553, 4.361, 0.257], [-3.777, 2.18, 0.257], [-5.036, 4.361, 0.257], [-1.259, 2.18, 1.799], [-2.518, 4.361, 1.799], [-11.33, 2.18, 1.799], [0.0, 4.361, 1.799], [-8.812, 2.18, 1.799], [-10.071, 4.361, 1.799], [-6.294, 2.18, 1.799], [-7.553, 4.361, 1.799], [-3.777, 2.18, 1.799], [-5.036, 4.361, 1.799], [0.0, 2.907, 2.313], [-1.259, 0.727, 2.313], [-10.071, 2.907, 2.313], [-11.33, 0.727, 2.313], [-7.553, 2.907, 2.313], [-8.812, 0.727, 2.313], [-5.036, 2.907, 2.313], [-6.294, 0.727, 2.313], [-2.518, 2.907, 2.313], [-3.777, 0.727, 2.313], [0.004, 2.903, 3.854], [-1.259, 0.726, 3.856], [-10.072, 2.903, 3.85], [-11.326, 0.724, 3.853], [-7.558, 2.907, 3.853], [-8.816, 0.726, 3.852], [-5.034, 2.908, 3.856], [-6.296, 0.728, 3.857], [-2.517, 2.906, 3.856], [-3.775, 0.728, 3.853], [-11.326, 3.632, 4.366], [-6.297, 3.631, 4.368], [-1.256, 3.629, 4.37], [0.002, 1.45, 4.368], [-2.518, 1.452, 4.372], [-3.775, 3.637, 4.371], [-5.034, 1.453, 4.37], [-7.556, 1.454, 4.367], [-8.818, 3.634, 4.365], [-10.071, 1.454, 4.369], [-11.328, 3.63, 5.904], [-6.295, 3.632, 5.912], [-1.257, 3.631, 5.913], [-8.814, 3.632, 5.903], [-3.775, 3.632, 5.916], [0.002, 1.453, 5.909], [-5.036, 1.456, 5.915], [-7.555, 1.457, 5.908], [-2.516, 1.453, 5.914], [-10.071, 1.454, 5.907], [-7.555, 4.361, 6.411], [0.004, 4.359, 6.413], [-5.038, 4.362, 6.427], [-3.775, 2.178, 6.431], [-2.513, 0.001, 6.427], [-11.33, 2.179, 6.424], [-10.072, 4.362, 6.418], [-8.813, 2.181, 6.425], [-1.26, 2.176, 6.436], [-6.294, 2.178, 6.438], [-7.557, 4.354, 7.939], [-12.586, 4.356, 7.94], [-3.774, 2.176, 7.972], [-5.039, 0.003, 7.972], [-10.069, 4.359, 7.956], [-2.511, 0.002, 7.971], [-11.335, 2.18, 7.966], [-8.805, 2.18, 7.967], [-6.292, 2.18, 8.002], [-1.258, 2.18, 8.001], [-11.329, 0.723, 8.458], [-8.811, 0.725, 8.458], [-3.774, 0.727, 8.487], [-5.021, 2.915, 8.489], [-0.001, 2.91, 8.49], [-2.528, 2.915, 8.49], [-7.55, 2.909, 8.489], [-6.316, 0.716, 8.492], [-1.237, 0.718, 8.494], [-10.07, 2.904, 8.492], [-10.068, 2.909, 9.836], [-8.763, 0.677, 9.869], [-11.377, 0.676, 9.87], [-3.773, 0.702, 9.895], [-4.947, 2.979, 9.9], [-2.601, 2.979, 9.901], [-0.026, 2.958, 9.91], [-7.528, 2.956, 9.909], [-6.417, 0.663, 9.912], [-1.138, 0.662, 9.913], [-3.775, 3.732, 10.438], [-7.658, 4.29, 10.437], [-12.485, 4.292, 10.438], [-10.069, 1.723, 11.495], [-1.663, 1.944, 11.677], [-5.893, 1.951, 11.676], [-7.851, 4.174, 12.153], [-12.29, 4.177, 12.152], [-3.777, 3.904, 12.169], [-9.22, 4.088, 13.323], [-10.922, 4.088, 13.323], [-3.777, 0.942, 13.405], [-7.963, 2.806, 13.376], [-12.178, 2.807, 13.372], [-5.028, 4.024, 13.433], [-7.956, 1.048, 13.421], [-12.184, 1.048, 13.419], [-2.524, 4.028, 13.429], [-6.7, 4.082, 13.458], [-0.853, 4.085, 13.455], [-3.778, 2.695, 13.46], [-3.772, 4.029, 14.651], [-12.136, 4.082, 14.621], [-8.006, 4.086, 14.625], [-1.682, 1.864, 15.446], [-10.063, 1.724, 15.387], [-5.86, 1.796, 15.439], [-3.77, 4.05, 16.272], [-12.138, 4.034, 16.25], [-8.0, 4.039, 16.256], [-3.774, 0.983, 17.498], [-12.161, 0.972, 17.48], [-7.97, 0.98, 17.49], [-5.034, 4.041, 17.479], [-0.83, 4.031, 17.474], [-9.225, 4.04, 17.51], [-3.778, 2.742, 17.492], [-12.162, 2.732, 17.475], [-7.967, 2.739, 17.478], [-2.517, 4.042, 17.5], [-10.905, 4.033, 17.497], [-6.715, 4.037, 17.462], [-3.8, 4.032, 18.722], [-12.168, 4.029, 18.702], [-7.938, 4.035, 18.715], [-1.729, 1.76, 19.548], [-10.031, 1.922, 19.516], [-5.857, 1.599, 19.639], [-3.798, 3.997, 20.353], [-12.166, 4.063, 20.326], [-7.928, 3.994, 20.348]]}}], "notes_on_the_results": {"notes": ["the search could add or remove atoms at the chemical potentials given, as if from a reservoir, and the interface energy includes what that gained; had the two crystals been their only source, with pure elements left over, the same cells would give −6.89 J/m², or less if those elements reacted in turn"]}, "run_times": ["structure search with the learned potential PET-MAD (292 atoms): 2,100 s on 16 vCPUs (AMD EPYC).", "r²SCAN relaxation in our DFT code (292 atoms): 4,525 s on 16 vCPUs (Intel Xeon).", "r²SCAN single point in our DFT code (292 atoms): 521 s on 16 vCPUs (AMD EPYC)."]}